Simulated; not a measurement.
{"step": "CCHCC* → CHCC* + C*", "face": "θ-CuAl₂(101)", "about": "Part of a network of reactions for the thermal atomic layer deposition of CuAl2 on itself. The slab was cut from the crystal at rev-vdW-DF2's lattice (a = 6.044, c = 4.870 Å), and is 6.3 Å thick, with its lowest 42% of atoms held and Al and Cu outermost. In rev-vdW-DF2 its surface energy is 20% above that of the lowest face that was tried, (001), at chemical potentials midway between those of the film's equilibria with its two neighbouring solids. In rev-vdW-DF2's tests of this slab with Cl, CO and an adatom, a finer k-mesh than the energies' moved an energy of adsorption by up to 0.03 eV (2.5%), a wider cell (where the site was the same) by 0.01 eV (1.1%), and more held layers by 0.11 eV (10.4%), where the percentages are of those energies' mean size. By rev-vdW-DF2's static energies this ending would take up more Al even at the film's Al-poor limit, so a lone fragment here binds to a face that would probably be partly covered. The film is taken to be this form of the crystal, though it may grow in another, or be amorphous.", "method": "Plane-wave PAW DFT in our DFT code. rev-vdW-DF2 made the structures and vibrations, from starts that learned potentials proposed, and r²SCAN+rVV10, optB88-vdW and RPBE are single points on those structures. optB88-vdW is close kin to rev-vdW-DF2, so their agreement shows little, and RPBE has no dispersion, so it binds large fragments too weakly. A star marks what is adsorbed. Each fragment is alone in its cell on a clean face, where a film that grows is crowded and rough. Energies are electronic, with no zero-point energy unless they say so. The slab is Al48Cu24, with its lowest 30 atoms held, in a cell of 1.41 nm² by 22.5 Å, with a dipole correction. Its k-mesh is 2×2 shifted for structures and 3×3 shifted for energies, which are extrapolated from a Gaussian smearing of 0.2 eV. Each energy had a search for lower electronic states. rev-vdW-DF2's also tested for a magnet, and the other methods have spin only where it found one. Wavenumbers are with the slab held still, so by the reduced mass the stretch of a bond to one of its atoms is too low, by up to about half where that atom is much the lighter. Reactants and products are each at their lowest found, and apart, from runs that aren't among those timed here. Atoms count as bonded within 1.22 times the sum of their covalent radii plus 0.1 Å, and hollows of different stacking aren't told apart.", "search": "The learned potential PET-MAD began 18 scans and 40 guesses with the bonds half made, and refined the lowest, which it also tried at 24 other places. Another learned potential climbed from 32 copies of the lowest tops. DFT tried 3 of the lowest paths, and a lower one may exist. Moves between sites and conformers are taken to be faster than the step. One calculator jumped between all these structures, which is the likely cause of any warning on its trajectory's energy.", "known_errors": ["Against 15 barriers of small molecules on Ru, Rh, Ir and NiAl, derived from measurements (three are those of functionals that match molecular beams, one of them RPBE), the mean absolute error was 0.41 eV (46% of the mean size) in rev-vdW-DF2, 0.50 (55%) in r²SCAN+rVV10, 0.35 (39%) in optB88-vdW and 0.16 (18%) in RPBE. On average rev-vdW-DF2 put the 7 from the gas 0.56 eV (77%) too low, the 5 splittings on the surface 0.29 eV (31%) too low and the 3 recombinations 0.28 eV (22%) too high. In rev-vdW-DF2, 29 differences between them of over 0.2 eV (0.87 on average) were 58% off, and 86% had the right sign. So rev-vdW-DF2 missed our pass mark (0.2 eV and 25%, with differences under 50% off and 85% right in sign). RPBE met it. Trends between faces are barely tested. No measured case had a halogen, a precursor or a large ligand, or was on Mo or a silicide.", "A random 162 steps were searched again on PET-MAD alone, about three times as hard and from another seed. In rev-vdW-DF2 its top was over 0.1 eV lower (about 14% of a typical barrier) in 24, and that much higher in 11. Only 10 of the lower ones were converged saddles that lead to the products, and those were at most 0.5 eV lower.", "As a test of the program alone, VASP made r²SCAN+rVV10 single points on the same structures for 1099 steps of smaller fragments without spin. Its barriers differed from our DFT code's by a mean 0.004 eV (0.6% of their mean size), and by at most 0.03."], "outcome": "The top is a saddle that was converged on DFT's forces, with a negative curvature along its mode. DFT relaxations from its two sides gave the structures before and after it. Those could stop at 0.05 eV/Å, so either may be a shelf and no true minimum.", "top_above_the_reactants_eV": {"rev-vdW-DF2": 1.02, "r²SCAN+rVV10": 0.96, "optB88-vdW": 0.96, "RPBE": 0.99, "range": "0.06 eV, 6% of their mean size (0.06 eV without RPBE)"}, "reaction_energy_eV": {"rev-vdW-DF2": -0.06, "r²SCAN+rVV10": -0.1, "optB88-vdW": -0.1, "RPBE": -0.11, "range": "0.05 eV, of values near zero (0.04 eV without RPBE)", "signs": "agree"}, "rates": {"about": "By transition-state theory, at kT/h over the highest in free energy of the top and the two sides, with no tunnelling, diffusion or count of equivalent paths. Where two fragments meet, a constant is per site, and is to be multiplied by both coverages. The adsorbate's atoms vibrate harmonically on a rigid slab, with imaginary modes and those under 50 cm⁻¹ raised to that, which understates the entropy of what is loosely bound.", "°C": [200, 300, 400], "forward": {"rev-vdW-DF2_zero_point_change_to_the_top_eV": -0.07, "rev-vdW-DF2_prefactor_over_the_top_at_300_°C_per_s": "1.7e+13", "log10_rate_constant_per_s": {"rev-vdW-DF2": [3.0, 4.9, 6.2], "r²SCAN+rVV10": [3.6, 5.4, 6.6], "optB88-vdW": [3.7, 5.4, 6.6], "RPBE": [3.3, 5.1, 6.4], "range": [0.7, 0.5, 0.4], "range_without_RPBE": [0.7, 0.5, 0.4]}}, "backward": {"rev-vdW-DF2_zero_point_change_to_the_top_eV": -0.01, "rev-vdW-DF2_prefactor_over_the_top_at_300_°C_per_s": "4.9e+12", "log10_rate_constant_per_s": {"rev-vdW-DF2": [1.3, 3.3, 4.7], "r²SCAN+rVV10": [1.5, 3.5, 4.8], "optB88-vdW": [1.5, 3.5, 4.9], "RPBE": [1.0, 3.1, 4.5], "range": [0.5, 0.4, 0.4], "range_without_RPBE": [0.2, 0.2, 0.2]}}}, "in_rev-vdW-DF2": {"apart": {"CCHCC*": "C to 3 Al; C to 1 Al; C to 1 Cu; C to 2 Al and 1 Cu", "C*": "C to 4 Al and 1 Cu", "CHCC*": "C to 3 Al; C to 1 Al; C to 1 Al and 1 Cu"}, "along_the_path": {"before": {"eV_against_the_top_on_the_structures_mesh": -0.98, "parting_C3–C5_Å": 1.51, "bonded": "C to 2 Al and 1 Cu; C to 1 Cu; C to 1 Al; C to 4 Al"}, "top": {"eV_against_the_top_on_the_structures_mesh": 0.0, "parting_C3–C5_Å": 2.23, "bonded": "C to 2 Al and 1 Cu; C to 1 Al; C to 4 Al"}, "after": {"eV_against_the_top_on_the_structures_mesh": -0.95, "parting_C3–C5_Å": 3.3, "bonded": "C to 2 Al and 1 Cu; C to 1 Al; C to 1 Al and 1 Cu; C to 4 Al"}}, "at_the_top": {"bonds_to_the_slab_Å": {"C1–Al(s)": [1.98, 2.1], "C1–Cu(s)": [2.06], "C3–Al(s)": [2.03], "C5–Al(s)": [1.98, 1.99, 2.0, 2.05]}, "own_bonds_Å": {"C1–C2": 1.3, "C2–C3": 1.34, "C3–H4": 1.09}, "bader_charge_e": -4.24, "bader_charges_e": {"C1": -1.17, "C2": -0.28, "C3": -0.45, "H4": 0.09, "C5": -2.43}, "work_function_eV": {"clean": 4.6, "with_it": 4.48}, "d_band_centre_of_the_bonded_atoms_when_clean_eV": -3.3, "largest_move_of_a_slab_atom_Å": 0.81, "wavenumbers_cm-1": "305i 263 298 314 360 370 438 532 537 588 649 968 1163 1690 3073", "structure_Å": "C1 0.00 0.00 0.80; C2 -1.12 0.23 1.41; C3 -2.40 0.62 1.57; H4 -2.77 1.09 2.48; C5 -2.58 2.11 -0.08; Al(s) -0.82 -1.13 -0.77; Cu(s) 0.38 1.68 -0.32; Al(s) 1.77 -0.48 0.07; Al(s) -3.68 0.38 0.02; Al(s) -1.86 1.61 -1.88; Al(s) -4.10 3.34 -0.40; Al(s) -1.33 3.65 0.02"}}, "notes_on_the_results": {"doubts": ["C* moves an atom of the slab by 0.9 Å, so it doesn't simply lie on the face as that was cut.", "CHCC* moves an atom of the slab by 0.82 Å, so it doesn't simply lie on the face as that was cut.", "The top moves an atom of the slab by 0.81 Å, so it doesn't simply lie on the face as that was cut."]}, "run_times": ["a search for a fragment's poses with the learned potential PET-MAD (77 atoms): 483 s on 16 vCPUs (AMD EPYC).", "a search for a step's saddles with the learned potential PET-MAD (77 atoms): 379 s on 16 vCPUs (Intel Xeon).", "rev-vdW-DF2 search for a saddle and its ends in our DFT code, with the learned potential PET-MAD choosing the steps, 2 runs (77 atoms): 738 to 747 s each on 16 vCPUs (Intel Xeon).", "rev-vdW-DF2 relaxation of a slab in our DFT code (72 atoms): 53 s on 16 vCPUs (Intel Xeon).", "rev-vdW-DF2 single point on a slab in our DFT code, with a search for lower electronic states, 3 runs (72 to 77 atoms): 18 to 464 s each on 16 vCPUs (AMD EPYC, Intel Xeon).", "r²SCAN+rVV10 single point on a slab in our DFT code, with a search for lower electronic states, 2 runs (72 to 77 atoms): 144 to 152 s each on 16 vCPUs (AMD EPYC, Intel Xeon).", "optB88-vdW single point on a slab in our DFT code, with a search for lower electronic states, 2 runs (72 to 77 atoms): 28 to 36 s each on 16 vCPUs (AMD EPYC).", "RPBE single point on a slab in our DFT code, with a search for lower electronic states, 2 runs (72 to 77 atoms): 21 to 41 s each on 16 vCPUs (AMD EPYC).", "searches for saddles and their ends with a learned potential, and not DFT (77 atoms): 15 s on one shared H100.", "rev-vdW-DF2 force constants of an adsorbate by finite differences in our DFT code (77 atoms): 389 s on 16 vCPUs (AMD EPYC)."]}